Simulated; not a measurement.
{"what": "the S 2p, Al 2p and O 1s XPS lines at a defect", "defect": "a vacancy of O", "passivant": "S", "place": "0.7 Å into the amorphous Al₂O₃ from interface 1, amorphous InGa₃Zn₂O₈ under amorphous Al₂O₃", "stack": "amorphous Al₂O₃ on amorphous InGa₃Zn₂O₈", "series": ["XPS lines: the passivants of one O vacancy (at O134, a vacancy of O) in a stack of amorphous Al₂O₃ on amorphous InGa₃Zn₂O₈, by the passivant", "XPS lines: S, at the vacancy that O134 leaves in a stack of amorphous Al₂O₃ on amorphous InGa₃Zn₂O₈, and in stacks made from the same glass, by the channel's share of In among In and Ga"], "model": "The clean cell has 270 atoms and is 11.0 × 11.0 Å in the plane. It repeats 14 Å of amorphous InGa₃Zn₂O₈ and 11 Å of amorphous Al₂O₃, with no vacuum. The periodic stack has 14 Å of amorphous InGa₃Zn₂O₈ and 11 Å of amorphous Al₂O₃, with two abrupt interfaces and no hydrogen. Both glasses were melted and quenched together, with walls to keep their cations from mixing, on the learned potential NEP89, and then annealed on the learned potential PET-MAD, while a restraint kept the layers from polarising along the normal. This one was chosen from 8 that r²SCAN relaxed, by their energies, gaps, built-in fields and odd coordinations. It was quenched as InGaZnO₄, and Ga then replaced half of the In, evenly in depth and on the sites with fewer neighbours. r²SCAN aged it by keeping whichever of 1022 local disturbances lowered it, and relaxed its atoms and its period at a fixed area. The glass rearranged on that replacement, with atoms moving by up to 2.2 Å, so a site may have other neighbours than in the InGaZnO₄ stack. It is one model of many possible local structures.", "method": "XPS binding energies by ΔSCF in VASP 6.6.1, with plane waves to 420 eV and PAW potentials, in the screened hybrid HSE06, the meta-GGA r²SCAN and the GGA PBEsol, each self-consistent. A binding energy is the total energy with one core electron taken from one atom, less the ground state's, with the atoms held. The valence electrons relax about the hole. The hole is spherical and has no spin, and the other core electrons are frozen, so there are no multiplets, spin–orbit splittings, satellites or widths. The structures were relaxed beforehand in our DFT code's HSE06. The runs have the one k-point (¼, ¼, ¼). The electron leaves the cell, and the hole's periodic images are removed by this study's own solution of Komsa and Pasquarello's model, with the layers' calculated optical permittivities. That leaves a lone hole at its nearest interface, with the thick layer on each side going on for ever, and with any layer of under 8.5 Å between them as it is. No layer has free carriers. The defect has the lowest form that a search found near its site, from starts that were built by rule or proposed by learned potentials. It's named as it was built, and its bonds show what it became. Only a few of the added and near atoms have a hole. Most near ones were picked for a bond to an added atom or for the largest change of their potential in our DFT code, so they aren't typical. Each charge has the spin that a search for lower electronic states found in our DFT code, and keeps it with the hole. Of the charges that stayed at the defect, those given are up to three that HSE06 has lowest as the Fermi level crosses the upper half of the gap of amorphous InGa₃Zn₂O₈, with the one at its top, and the neutral one of a bare O vacancy. None under −4 was tried, and those over +4 only for some impurities and added protons. The defect's own images are removed by that model too, with static permittivities, and its cell is lined up with the clean stack at the far atoms. The PAW files are Al_GW, Ga_d, In_d, O, S_GW and Zn. VASP's warning from BRMIX comes once, as a charged cell's run starts from neutral atoms' densities, and is harmless there. Where mixing didn't settle, a run went on by direct minimisation, and any error from FEXCP is that first try's.", "known_errors": "Against measurements, this study's HSE06 values (r²SCAN's at metals) were off on average by 0.32 eV (28.4%) in 55 shifts of atoms at interfaces or defects (with the right sign in 50 of the 51 of 0.3 eV or more), 0.33 eV (12.1%) in 16 shifts between layers (with the right sign in 16 of the 16 of 0.3 eV or more) and 0.42 eV (42% of a typical shift of 1 eV) in 38 lines counted from another element's or from a metal's Fermi level. Our marks are 25% with nine right signs in ten for each of the first two groups, and 0.5 eV for the third. By those, the first misses. Without GeO₂'s values, whose miss led us to change Ge's PAW file, the first group was 0.29 eV (26.6%) off, and the first misses. 49 more measured values have no calculated one. A measured peak's assignment to a bonding is itself often inferred, and some were measured on another shell, as Ga's and Ge's 3d. Of the shifts in the first two groups, O's 12 were 0.50 eV (32.1%) off. As a test of the frozen core, HSE06's shifts between gas molecules were set against all-electron ΔSCF in PySCF: S 2p was, on average over 2 shifts, 0.52 eV (7%) too large; Al 2p was, on average over 2 shifts, 0.15 eV (12%) off; O 1s was, on average over 15 shifts, 0.02 eV (1%) off. In r²SCAN, a cell of twice the area moved six shifts in three clean stacks by up to 0.04 eV (4% of a shift of 1 eV), and a 4 × 4 mesh of k-points by up to 0.01. A shift between two layers includes this model's interface dipole. Its error can only be judged from the band offsets, which have the functional's own error too. Over this study's defects the size checks average 0.02, 0.03 and 0.07 eV at charges 0, ±1 and ±2 (about 9, 3 and 6% of the initial-state changes), though far-reaching forms have none. At ±3 and ±4, where few have one, the correction for the defect's images averages 0.4 eV (25%). No higher charge has one, so those are the least sure. ", "notes": ["With the defect in charge +2, the vacancy has moved or spread from the site that is named; O112 lies 2.1 Å from its own site in the clean stack; S271 lies 2.5 Å from the site of O134, on which it was put; 34 bonds beyond the defect's own atoms have formed or broken, so the changes include a rearrangement of the stack.", "With the defect in charge 0, 5 bonds beyond the defect's own atoms have formed or broken, so the changes include a rearrangement of the stack."], "conventions": "A shift is positive where the binding energy is higher, and counts from a layer's mean line in the clean stack: Al 2p and O 1s from that of the amorphous Al₂O₃ and O 1s from that of the amorphous InGa₃Zn₂O₈. A mean line is that of the layer's regular inner atoms, with their mean initial state and the mean screening of up to three of them. A shift's initial-state part is that of the core's Kohn–Sham level in the ground state, and its final-state part is the rest, which comes from how the hole is screened. Where both layers have an element, each atom's shift counts from the layer in which it lies. No shift between the two layers is given, since this model's interface dipole is probably far from a real stack's. Each binding energy is calculated as a difference from the same line in a gas, and put on an absolute scale by the measured S 2p₃/₂ at 170.2 eV in H₂S (as given in Jolly, Lawrence Berkeley Laboratory report LBL-2565, 1974), Al 2p at 79.33 eV in Al(C₅H₇O₂)₃ (as given in Schaaf, Lawrence Berkeley Laboratory preprint LBL-4176, 1975, on an old scale that is probably about 0.2 eV low) and O 1s at 539.9 eV in H₂O (as given in Huang, J. Chem. Theory Comput., 20, 7990, 2024). A shift uses no measured value. The valence edge of amorphous InGa₃Zn₂O₈ is its bulk's, at the layer's middle in the clean stack, in each functional's own bands, and a crystal's includes spin–orbit coupling. Its distance from this cell's last filled level is our DFT code's, with r²SCAN's for PBEsol. A measurement from the Fermi level is higher by that level's height over the edge. An IAO charge is an atom's charge in our DFT code's intrinsic atomic orbitals, in HSE06, without the hole. Atoms keep their numbers in the clean stack. A depth counts from the plane that divides two layers, which an interface's own atoms can lie on either side of. Interface 1 is amorphous InGa₃Zn₂O₈ under amorphous Al₂O₃. Interface 2 is amorphous InGa₃Zn₂O₈ over amorphous Al₂O₃. Added atoms follow the last. A change is an atom's binding energy with the defect, less its own in the clean stack. Places in Å count from the defect's centre, with z across the layers. In the model of the images the defect is three Gaussian charges of either sign, at that centre and 4 Å above and below it, which add up to its own and are fitted to the far atoms' levels.", "mean_lines_of_the_clean_stack": [{"line": "O 1s", "layer": "amorphous InGa₃Zn₂O₈", "inner_atoms": 45, "of_which_a_hole_counts_in_the_mean": 3, "shift_eV": "the zero", "O 1s binding energy from the valence edge of amorphous InGa₃Zn₂O₈, eV": {"HSE06": 528.02, "r²SCAN": 528.86, "PBEsol": 529.22}, "standard_deviation_of_their_initial_state_shifts_in_PBEsol_eV": 0.39, "slope_of_the_layer's_initial_state_shifts_along_z_in_PBEsol_eV_per_nm": 0.11, "part of the line that is screening by the other layers, in the continuum model, eV": 0.03}, {"line": "Al 2p", "layer": "amorphous Al₂O₃", "inner_atoms": 24, "of_which_a_hole_counts_in_the_mean": 3, "shift_eV": "the zero", "Al 2p binding energy on a scale that puts the mean O 1s line of the amorphous Al₂O₃ at 531 eV, eV": {"HSE06": 74.55, "r²SCAN": 74.48, "PBEsol": 74.4}, "standard_deviation_of_their_initial_state_shifts_in_PBEsol_eV": 0.3, "slope_of_the_layer's_initial_state_shifts_along_z_in_PBEsol_eV_per_nm": -0.11, "part of the line that is screening by the other layers, in the continuum model, eV": -0.05}, {"line": "O 1s", "layer": "amorphous Al₂O₃", "inner_atoms": 39, "of_which_a_hole_counts_in_the_mean": 3, "shift_eV": "the zero", "standard_deviation_of_their_initial_state_shifts_in_PBEsol_eV": 0.45, "slope_of_the_layer's_initial_state_shifts_along_z_in_PBEsol_eV_per_nm": -0.11, "part of the line that is screening by the other layers, in the continuum model, eV": -0.04}], "the_same_atoms_in_the_clean_stack": [{"atom": "Al149", "place": "0.1 Å into the amorphous InGa₃Zn₂O₈ from interface 1", "bonds_angstrom": {"O105": 1.75, "O204": 1.772, "O134": 1.779, "O130": 1.845, "O82": 2.184}, "iao_charge": 1.29, "Al 2p shift, eV": {"HSE06": -0.45, "r²SCAN": -0.46, "PBEsol": -0.48}, "parts_of_PBEsol's_shift_eV": {"initial_state": -0.3, "final_state": -0.18}}, {"atom": "O112", "place": "1.8 Å into the amorphous InGa₃Zn₂O₈ from interface 1", "bonds_angstrom": {"Al179": 1.766, "Zn59": 1.936, "In31": 2.136}, "bond_angles_degrees": [97, 111, 150], "iao_charge": -1.03, "O 1s shift, eV": {"HSE06": -0.69, "r²SCAN": -0.65, "PBEsol": -0.65}, "parts_of_PBEsol's_shift_eV": {"initial_state": -0.91, "final_state": 0.26}}], "with_the_defect": [{"charge": "+2", "net_spin_moment_mu_B": 0, "place": "1.4 Å into the amorphous InGa₃Zn₂O₈ from interface 1", "new_bonds_angstrom": {"Ga3–O103": 2.27, "Ga7–O117": 1.84, "Ga11–O264": 2.06, "Ga14–O115": 2.0, "In31–S271": 2.64, "Ga39–O72": 2.15, "Zn47–O204": 2.08, "Zn59–S271": 2.55, "O62–Al154": 2.24, "O73–Al151": 2.14, "O84–Al182": 1.96, "O97–Al187": 2.17, "O112–Al149": 1.99, "O112–Al182": 1.93, "O112–S271": 1.67, "O138–Al179": 1.72, "O139–Al141": 2.12, "Al150–O236": 1.86, "Al178–O199": 1.94, "Al179–S271": 2.32, "Al192–O230": 2.12}, "broken_bonds_angstrom": {"Ga6–O258": 2.6, "Ga7–O84": 3.54, "Ga14–O138": 3.75, "Ga25–O117": 2.98, "In31–O112": 3.41, "Zn47–O226": 2.46, "Zn59–O112": 3.46, "O106–Al179": 3.49, "O112–Al179": 3.05, "O115–Al182": 2.62, "Al141–O219": 2.54, "Al146–O213": 2.87, "Al150–O199": 3.01, "Al156–O210": 2.73, "Al157–O260": 2.56, "Al176–O228": 2.52, "Al180–O230": 2.65}, "atoms_with_a_hole": [{"atom": "S271", "which": "added", "place": "1.4 Å into the amorphous InGa₃Zn₂O₈ from interface 1", "bonds_angstrom": {"O112": 1.673, "Al179": 2.323, "Zn59": 2.552, "In31": 2.642}, "iao_charge": 0.13, "S 2p₃/₂ binding energy from the valence edge of amorphous InGa₃Zn₂O₈, eV": {"HSE06": 161.68, "r²SCAN": 162.35, "PBEsol": 162.55}}, {"atom": "Al149", "which": "3.2 Å from the defect's centre", "place": "0.1 Å into the amorphous InGa₃Zn₂O₈ from interface 1", "bonds_angstrom": {"O105": 1.804, "O130": 1.817, "O204": 1.888, "O82": 1.915, "O112": 1.993}, "iao_charge": 1.24, "Al 2p shift, eV": {"HSE06": 0.83, "r²SCAN": 0.8, "PBEsol": 0.7}, "parts_of_PBEsol's_shift_eV": {"initial_state": 1.0, "final_state": -0.3}, "change_eV": {"HSE06": 1.28, "r²SCAN": 1.26, "PBEsol": 1.18}, "parts_of_PBEsol's_change_eV": {"initial_state": 1.3, "final_state": -0.12}}, {"atom": "O112", "which": "bonded to the added S", "place": "0.1 Å into the amorphous InGa₃Zn₂O₈ from interface 1", "bonds_angstrom": {"S271": 1.673, "Al182": 1.926, "Al149": 1.993}, "bond_angles_degrees": [110, 118, 129], "iao_charge": -0.72, "O 1s shift, eV": {"HSE06": 2.19, "r²SCAN": 2.18, "PBEsol": 2.02}, "parts_of_PBEsol's_shift_eV": {"initial_state": 1.58, "final_state": 0.44}, "change_eV": {"HSE06": 2.87, "r²SCAN": 2.83, "PBEsol": 2.68}, "parts_of_PBEsol's_change_eV": {"initial_state": 2.5, "final_state": 0.18}}], "near_atoms_angstrom": {"S271": [0.0, 0.0, 0.0], "O112": [0.96, 0.24, 1.35], "Al179": [-2.07, 0.12, 1.05], "Zn59": [-1.06, 2.23, -0.63], "In31": [0.78, -2.39, -0.8], "O130": [2.54, -1.34, -0.25], "O138": [-2.65, 1.27, -0.1], "Al182": [0.27, 1.71, 2.39], "O62": [-1.44, 0.89, 2.5], "O106": [-0.35, -2.91, 0.95], "Al149": [2.79, -0.54, 1.36], "O84": [-0.4, 2.95, 1.03], "O90": [1.75, 1.58, -2.25], "Zn56": [0.46, 0.41, -3.24], "O75": [-1.21, -0.67, -3.1], "O216": [-2.95, -1.36, 1.0], "O206": [1.23, -1.51, -2.91]}, "PBEsol's initial-state changes of the near atoms' lines, with no hole, eV": {"O112 1s": 2.5, "Al179 2p": 0.17, "Zn59 2p": 1.12, "In31 3d": 0.71, "O130 1s": 0.79, "O138 1s": 0.28, "Al182 2p": 0.57, "O62 1s": 0.23, "O106 1s": 0.13, "Al149 2p": 1.3, "O84 1s": 0.42, "O90 1s": 0.48, "Zn56 2p": 0.5, "O75 1s": 0.58, "O216 1s": 0.33, "O206 1s": 0.45}}, {"charge": "0", "net_spin_moment_mu_B": 0, "Fermi levels at which our DFT code's HSE06 has it lowest of the charges that stayed at the defect, in eV over the valence edge of amorphous InGa₃Zn₂O₈ where that layer comes nearest, in a gap of 2.86 eV": [2.71, 2.86], "place": "0.6 Å into the amorphous Al₂O₃ from interface 1", "new_bonds_angstrom": {"Ga25–S271": 2.47, "In31–S271": 2.87, "Zn59–O90": 2.2, "O138–Al179": 1.9, "Al149–S271": 2.26, "Al171–S271": 2.28, "Al188–O229": 1.92}, "broken_bonds_angstrom": {"Ga25–O229": 3.06, "O106–Al179": 3.55}, "atoms_with_a_hole": [{"atom": "S271", "which": "added", "place": "0.6 Å into the amorphous Al₂O₃ from interface 1", "bonds_angstrom": {"Al149": 2.26, "Al171": 2.278, "Ga25": 2.466, "In31": 2.868}, "iao_charge": -0.35, "S 2p₃/₂ binding energy on a scale that puts the mean O 1s line of the amorphous Al₂O₃ at 531 eV, eV": {"HSE06": 161.64, "r²SCAN": 161.5, "PBEsol": 161.54}}, {"atom": "Al149", "which": "bonded to the added S", "place": "0.1 Å into the amorphous InGa₃Zn₂O₈ from interface 1", "bonds_angstrom": {"O105": 1.756, "O204": 1.757, "O130": 1.888, "O82": 2.021, "S271": 2.26}, "iao_charge": 1.14, "Al 2p shift, eV": {"HSE06": -0.53, "r²SCAN": -0.54, "PBEsol": -0.56}, "parts_of_PBEsol's_shift_eV": {"initial_state": -0.16, "final_state": -0.4}, "change_eV": {"HSE06": -0.08, "r²SCAN": -0.08, "PBEsol": -0.08}, "parts_of_PBEsol's_change_eV": {"initial_state": 0.15, "final_state": -0.23}}, {"atom": "O112", "which": "3.1 Å from the defect's centre", "place": "2.0 Å into the amorphous InGa₃Zn₂O₈ from interface 1", "bonds_angstrom": {"Al179": 1.738, "Zn59": 1.972, "In31": 2.184}, "bond_angles_degrees": [89, 120, 147], "iao_charge": -1.01, "O 1s shift, eV": {"HSE06": -0.37, "r²SCAN": -0.35, "PBEsol": -0.38}, "parts_of_PBEsol's_shift_eV": {"initial_state": -0.52, "final_state": 0.14}, "change_eV": {"HSE06": 0.31, "r²SCAN": 0.29, "PBEsol": 0.27}, "parts_of_PBEsol's_change_eV": {"initial_state": 0.39, "final_state": -0.12}}], "near_atoms_angstrom": {"S271": [0.0, 0.0, 0.0], "Al149": [2.07, 0.67, -0.62], "Al171": [0.67, 0.13, 2.17], "Ga25": [-0.05, -2.45, -0.28], "O106": [-1.4, -1.91, -1.48], "In31": [-0.09, -0.7, -2.78], "Al179": [-2.09, 1.56, -1.19], "O229": [1.66, -1.36, 2.0], "O205": [-1.0, -0.51, 2.76], "O62": [-1.7, 2.44, 0.3], "O210": [-0.13, 1.81, 2.43], "O130": [1.81, 0.2, -2.43], "O112": [-1.11, 1.22, -2.59], "O82": [2.71, 1.04, 1.26], "O117": [1.12, -2.37, -1.87], "O204": [3.18, -0.67, -0.38], "O122": [-1.14, -2.9, 1.34]}, "PBEsol's initial-state changes of the near atoms' lines, with no hole, eV": {"Al149 2p": 0.15, "Al171 2p": -0.24, "Ga25 2p": 0.03, "O106 1s": -0.71, "In31 3d": 0.09, "Al179 2p": 0.21, "O229 1s": -1.04, "O205 1s": -0.09, "O62 1s": 0.3, "O210 1s": 0.25, "O130 1s": 0.02, "O112 1s": 0.39, "O82 1s": -0.11, "O117 1s": -0.06, "O204 1s": 0.11, "O122 1s": 0.2}}], "agreement_of_the_functionals_on_the_changes": {"margin": 0.1, "all methods": {"on_each_atom's_sign": {"agree": 3, "disagree": 0, "too_close_to_tell": 1}, "on_each_pair's_order": {"agree": 6, "disagree": 0}}, "r²SCAN against HSE06": {"on_each_atom's_sign": {"agree": 3, "disagree": 0, "too_close_to_tell": 1}, "on_each_pair's_order": {"agree": 6, "disagree": 0}, "mean_difference": -0.02, "mean_absolute_difference_as_percent_of_the_mean_size": 1.8, "mean_absolute_difference_in_changes_between_atoms_as_percent_of_their_mean_size": 1.2}, "PBEsol against HSE06": {"on_each_atom's_sign": {"agree": 3, "disagree": 0, "too_close_to_tell": 1}, "on_each_pair's_order": {"agree": 6, "disagree": 0}, "mean_difference": -0.0825, "mean_absolute_difference_as_percent_of_the_mean_size": 7.3, "mean_absolute_difference_in_changes_between_atoms_as_percent_of_their_mean_size": 6.4}}, "median minutes for one hole on 32 CPUs, with each functional starting from the last one's orbitals": {"PBEsol": 9.1, "r²SCAN": 5.8, "HSE06": 66.0}, "run_times": ["single points of the ground state in VASP, in PBEsol, then r²SCAN, then HSE06, 3 runs (270 atoms): 4,859 to 6,343 s each on 32 vCPUs (AMD EPYC, Intel Xeon).", "single points with a core hole in VASP, in PBEsol, then r²SCAN, then HSE06, 17 runs (270 atoms): 3,551 to 8,170 s each on 32 vCPUs (AMD EPYC, Intel Xeon)."]}